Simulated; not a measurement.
{"step": "Al(CH3CH(CH2)CH3)2(Me-amd)* → Al(CH3CH(CH2)CH3)(Me-amd)* + CH3CH(CH2)CH3*", "abbreviations": {"CH3CH(CH2)CH3": "isobutyl, C4H9", "Me-amd": "N,N'-dimethylacetamidinate, C4H9N2"}, "face": "NiAl(110)", "about": "Part of a network of reactions for the thermal atomic layer deposition of NiAl on itself. The slab was cut from the crystal at rev-vdW-DF2's lattice (a = 2.881 Å), and is 6.2 Å thick, with its lowest 50% of atoms held and Al and Ni outermost. In rev-vdW-DF2 it had the lowest surface energy of 8 endings of 5 low-index faces that aren't polar, each in its smallest cell, at chemical potentials midway between those of the film's equilibria with its two neighbouring solids. In rev-vdW-DF2's tests of this slab with Cl, CO and an adatom, a finer k-mesh than the energies' moved an energy of adsorption by up to 0.02 eV (1.2%), a wider cell (where the site was the same) by 0.01 eV (1.1%), and more held layers by 0.04 eV (2.9%), where the percentages are of those energies' mean size.", "method": "Plane-wave PAW DFT in our DFT code. rev-vdW-DF2 made the structures and vibrations, from starts that learned potentials proposed, and r²SCAN+rVV10, optB88-vdW and RPBE are single points on those structures. optB88-vdW is close kin to rev-vdW-DF2, so their agreement shows little, and RPBE has no dispersion, so it binds large fragments too weakly. A star marks what is adsorbed. Each fragment is alone in its cell on a clean face, where a film that grows is crowded and rough. Energies are electronic, with no zero-point energy unless they say so. The slab is Al56Ni56, with its lowest 56 atoms held, in a cell of 1.64 nm² by 25 Å, with a dipole correction. Its k-mesh is 2×2 shifted for structures and 3×3 for energies, which are extrapolated from a Gaussian smearing of 0.2 eV. Each energy had a search for lower electronic states. rev-vdW-DF2's also tested for a magnet, and the other methods have spin only where it found one. Wavenumbers are with the slab held still, so by the reduced mass the stretch of a bond to one of its atoms is too low, by up to about half where that atom is much the lighter. Reactants and products are each at their lowest found, and apart, from runs that aren't among those timed here. Free molecules and solids were relaxed in rev-vdW-DF2 too, in cells and meshes of their own, and each method has one cutoff for them and the slab. Atoms count as bonded within 1.22 times the sum of their covalent radii plus 0.1 Å, and hollows of different stacking aren't told apart.", "search": "The learned potential PET-MAD began 18 scans and 40 guesses with the bonds half made, and refined the lowest, which it also tried at 24 other places. Another learned potential climbed from 32 copies of the lowest tops. DFT tried 4 of the lowest paths, and a lower one may exist. Moves between sites and conformers are taken to be faster than the step. One calculator jumped between all these structures, which is the likely cause of any warning on its trajectory's energy.", "known_errors": ["Against 15 barriers of small molecules on Ru, Rh, Ir and NiAl, derived from measurements (three are those of functionals that match molecular beams, one of them RPBE), the mean absolute error was 0.41 eV (46% of the mean size) in rev-vdW-DF2, 0.50 (55%) in r²SCAN+rVV10, 0.35 (39%) in optB88-vdW and 0.16 (18%) in RPBE. On average rev-vdW-DF2 put the 7 from the gas 0.56 eV (77%) too low, the 5 splittings on the surface 0.29 eV (31%) too low and the 3 recombinations 0.28 eV (22%) too high. In rev-vdW-DF2, 29 differences between them of over 0.2 eV (0.87 on average) were 58% off, and 86% had the right sign. So rev-vdW-DF2 missed our pass mark (0.2 eV and 25%, with differences under 50% off and 85% right in sign). RPBE met it. Trends between faces are barely tested. No measured case had a halogen, a precursor or a large ligand, or was on Mo or a silicide.", "In all 26 whole reactions that were checked against tabulated enthalpies (of metal halides, carbonyls and RuO₄), all four methods put the way from the gaseous precursor to the film too far uphill, by a mean 1.6 to 1.9 eV a molecule (47% to 57% of the mean size). Their spread doesn't show this error, and how it's shared among the steps is unknown.", "A random 162 steps were searched again on PET-MAD alone, about three times as hard and from another seed. In rev-vdW-DF2 its top was over 0.1 eV lower (about 14% of a typical barrier) in 24, and that much higher in 11. Only 10 of the lower ones were converged saddles that lead to the products, and those were at most 0.5 eV lower.", "As a test of the program alone, VASP made r²SCAN+rVV10 single points on the same structures for 1099 steps of smaller fragments without spin. Its barriers differed from our DFT code's by a mean 0.004 eV (0.6% of their mean size), and by at most 0.03."], "outcome": "The top is a saddle that was converged on DFT's forces, with a negative curvature along its mode. DFT relaxations from its two sides gave the structures before and after it. Those could stop at 0.05 eV/Å, so either may be a shelf and no true minimum.", "top_above_the_reactants_eV": {"rev-vdW-DF2": 0.28, "r²SCAN+rVV10": 0.27, "optB88-vdW": 0.3, "RPBE": 0.33, "range": "0.06 eV, 20% of their mean size (0.03 eV without RPBE)"}, "top_above_the_free_molecule_eV": {"rev-vdW-DF2": -1.24, "r²SCAN+rVV10": -1.4, "optB88-vdW": -1.36, "RPBE": 0.99, "range": "2.39 eV, 192% of their mean size (0.16 eV without RPBE)", "signs": "differ, but only by RPBE's"}, "reaction_energy_eV": {"rev-vdW-DF2": -0.18, "r²SCAN+rVV10": -0.27, "optB88-vdW": -0.09, "RPBE": -0.44, "range": "0.35 eV, 143% of their mean size (0.18 eV without RPBE)", "signs": "agree"}, "rates": {"about": "By transition-state theory, at kT/h over the highest in free energy of the top and the two sides, with no tunnelling, diffusion or count of equivalent paths. Where two fragments meet, a constant is per site, and is to be multiplied by both coverages. The adsorbate's atoms vibrate harmonically on a rigid slab, with imaginary modes and those under 50 cm⁻¹ raised to that, which understates the entropy of what is loosely bound.", "°C": [200, 300, 400], "forward": {"rev-vdW-DF2_zero_point_change_to_the_top_eV": -0.04, "rev-vdW-DF2_prefactor_over_the_top_at_300_°C_per_s": "1.6e+13", "log10_rate_constant_per_s": {"rev-vdW-DF2": [10.6, 11.1, 11.4], "r²SCAN+rVV10": [10.7, 11.1, 11.5], "optB88-vdW": [10.4, 10.9, 11.3], "RPBE": [10.1, 10.7, 11.1], "range": [0.6, 0.4, 0.4], "range_without_RPBE": [0.3, 0.2, 0.2]}}, "backward": {"rev-vdW-DF2_zero_point_change_to_the_top_eV": 0.03, "rev-vdW-DF2_prefactor_over_the_top_at_300_°C_per_s": "3.7e+11", "log10_rate_constant_per_s": {"rev-vdW-DF2": [6.4, 7.3, 7.9], "r²SCAN+rVV10": [5.5, 6.6, 7.3], "optB88-vdW": [7.1, 7.9, 8.4], "RPBE": [3.2, 4.6, 5.6], "range": [3.9, 3.3, 2.8], "range_without_RPBE": [1.6, 1.3, 1.1]}}, "from_the_gas": {"about": "Of an ideal gas that is trapped at every collision, and then either leaves or takes this step, on 15 sites a nm².", "collisions_per_site_and_s_at_10_Pa": [5400.0, 4900.0, 4500.0], "log10_chance_per_collision": {"rev-vdW-DF2": [0.0, 0.0, 0.0], "r²SCAN+rVV10": [0.0, 0.0, 0.0], "optB88-vdW": [0.0, 0.0, 0.0], "RPBE": [-18.5, -16.5, -15.1], "range": [18.5, 16.5, 15.1], "range_without_RPBE": [0.0, 0.0, 0.0]}}}, "in_rev-vdW-DF2": {"apart": {"Al(CH3CH(CH2)CH3)2(Me-amd)*": "Al to 2 Al and 2 Ni; N to 1 Al (×2)", "Al(CH3CH(CH2)CH3)(Me-amd)*": "Al to 1 Al and 1 Ni; N to 1 Al", "CH3CH(CH2)CH3*": "C to 1 Al and 1 Ni"}, "along_the_path": {"before": {"eV_against_the_top_on_the_structures_mesh": -0.23, "parting_Al1–C15_Å": 2.05, "bonded": "Al to 1 Al and 1 Ni; N to 1 Al"}, "top": {"eV_against_the_top_on_the_structures_mesh": 0.0, "parting_Al1–C15_Å": 2.53, "bonded": "Al to 2 Al and 1 Ni; C to 1 Al; N to 1 Al"}, "after": {"eV_against_the_top_on_the_structures_mesh": -0.06, "parting_Al1–C15_Å": 3.08, "bonded": "Al to 2 Al and 1 Ni; C to 1 Al; N to 1 Al"}}, "at_the_top": {"bonds_to_the_slab_Å": {"Al1–Ni(s)": [2.45], "Al1–Al(s)": [2.78, 2.9], "C15–Al(s)": [2.16], "N32–Al(s)": [2.05]}, "own_bonds_Å": {"Al1–C2": 2.0, "C2–C5": 1.54, "C5–C7": 1.53, "C5–C11": 1.53, "Al1–C15": 2.53, "C15–C18": 1.55, "C18–C20": 1.52, "C18–C24": 1.53, "Al1–N32": 2.39, "C28–N32": 1.47, "N32–C33": 1.36, "C33–C34": 1.5, "Al1–N38": 1.96, "C33–N38": 1.32, "N38–C39": 1.46}, "bader_charge_e": -0.31, "bader_charges_e": {"Al1": 2.09, "C2": -0.64, "C5": 0.09, "C7": 0.03, "C11": 0.02, "C15": -0.7, "C18": 0.07, "C20": 0.02, "C24": 0.02, "C28": 0.3, "N32": -1.39, "C33": 0.98, "C34": 0.0, "N38": -1.35, "C39": 0.33}, "work_function_eV": {"clean": 4.87, "with_it": 4.01}, "d_band_centre_of_the_bonded_atoms_when_clean_eV": -1.54, "largest_move_of_a_slab_atom_Å": 0.35, "wavenumbers_cm-1": "88i 35 46 53 56 64 70 73 87 100 101 113 119 138 142 146 165 176 191 211 227 238 245 250 259 287 291 304 331 350 353 372 389 394 402 420 499 517 549 554 606 623 651 795 804 811 884 897 925 927 941 941 948 997 997 1004 1025 1048 1057 1082 1087 1110 1136 1143 1150 1151 1159 1160 1182 1189 1271 1285 1295 1308 1338 1340 1341 1348 1357 1361 1369 1384 1392 1401 1408 1420 1421 1428 1431 1436 1438 1439 1440 1443 1446 1448 1451 1457 1520 2641 2851 2878 2891 2900 2907 2909 2915 2923 2924 2929 2937 2948 2958 2966 2971 2980 2984 2985 2990 2993 2997 2999 3002 3011 3051 3052", "structure_Å": "Al1 0.00 0.00 2.14; C2 -1.32 -0.70 3.46; H3 -1.63 -1.69 3.08; H4 -2.23 -0.07 3.34; C5 -0.99 -0.82 4.96; H6 0.00 -1.30 5.08; C7 -0.91 0.54 5.66; H8 -1.88 1.07 5.59; H9 -0.68 0.42 6.73; H10 -0.13 1.18 5.22; C11 -2.02 -1.71 5.67; H12 -3.03 -1.27 5.58; H13 -2.06 -2.71 5.22; H14 -1.79 -1.82 6.74; C15 1.81 -1.73 2.47; H16 2.87 -1.41 2.46; H17 1.40 -1.20 3.35; C18 1.77 -3.24 2.80; H19 1.90 -3.80 1.84; C20 0.45 -3.73 3.39; H21 0.46 -4.83 3.48; H22 -0.41 -3.46 2.76; H23 0.28 -3.31 4.40; C24 2.95 -3.64 3.69; H25 2.91 -3.11 4.66; H26 3.91 -3.40 3.21; H27 2.94 -4.73 3.90; C28 -1.99 2.89 2.87; H29 -2.00 3.98 2.70; H30 -2.05 2.69 3.95; H31 -2.89 2.49 2.38; N32 -0.81 2.24 2.28; C33 0.37 2.43 2.93; C34 0.70 3.69 3.67; H35 0.03 4.51 3.39; H36 1.73 3.99 3.44; H37 0.64 3.53 4.76; N38 1.18 1.39 2.87; C39 2.54 1.48 3.39; H40 2.53 1.68 4.48; H41 3.12 2.26 2.88; H42 3.05 0.52 3.23; Al(s) 1.58 -1.42 0.35; Al(s) -0.83 2.04 0.24; Ni(s) -0.71 -0.46 -0.16"}}, "notes": ["Whatever has over nine atoms other than H is in a wider cell than the rest. Each energy is taken against its own cell's clean slab.", "In RPBE the reactant lies above the free molecule at this structure, so that method's rates here mean little.", "No barrier was sought between the gas and its adsorbed state."], "run_times": ["a search for a fragment's poses with the learned potential PET-MAD (154 atoms): 1,740 s on 16 vCPUs (AMD EPYC).", "a search for a step's saddles with the learned potential PET-MAD (154 atoms): 2,214 s on 16 vCPUs (AMD EPYC).", "rev-vdW-DF2 search for a saddle and its ends in our DFT code, with the learned potential PET-MAD choosing the steps, 2 runs (154 atoms): 820 to 2,499 s each on 16 vCPUs (AMD EPYC, Intel Xeon).", "rev-vdW-DF2 relaxation of a slab in our DFT code (112 atoms): 39 s on 16 vCPUs (AMD EPYC).", "rev-vdW-DF2 single point on a slab in our DFT code, with a search for lower electronic states, 3 runs (112 to 154 atoms): 30 to 1,199 s each on 16 vCPUs (AMD EPYC, Intel Xeon).", "r²SCAN+rVV10 single point on a slab in our DFT code, with a search for lower electronic states, 2 runs (112 to 154 atoms): 181 to 316 s each on 16 vCPUs (AMD EPYC).", "optB88-vdW single point on a slab in our DFT code, with a search for lower electronic states, 2 runs (112 to 154 atoms): 49 to 210 s each on 16 vCPUs (AMD EPYC, Intel Xeon).", "RPBE single point on a slab in our DFT code, with a search for lower electronic states, 2 runs (112 to 154 atoms): 39 to 72 s each on 16 vCPUs (AMD EPYC).", "searches for saddles and their ends with a learned potential, and not DFT (154 atoms): 43 s on one shared H100.", "rev-vdW-DF2 force constants of an adsorbate by finite differences in our DFT code, 7 runs (154 atoms): 1,032 to 3,753 s each on 16 vCPUs (AMD EPYC, Intel Xeon)."]}